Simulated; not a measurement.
{"formula": "AgCuS", "space_group": "Pnma", "property": "point defect", "of": {"defect": "P on S's site"}, "method": {"name": "HSE06 supercell at one k-point, with the atoms held where r²SCAN left them after a search in PBEsol, and corrected for its size", "program": "VASP 6.6.1, with our DFT code for the band gap and the permittivities, and pydefect 0.10.1 for the correction"}, "notes": ["Charges from +1 to −1 were calculated, in a supercell of 48 atoms whose images lie 10.3 Å apart. There, at one mean-value k-point, away from Γ, VASP relaxed eight defect structures with PBEsol, and then, with r²SCAN, the best at each charge that the defect held. A relaxation stops, often at its first step in the second functional, once it is predicted to gain under 4 meV more in the first or 8 meV in the second, and that gain is counted. One that runs out of steps may have up to 50 meV left. The size correction (after Kumagai and Oba) uses a static permittivity of 12 to 22 by axis.", "Only the nearest neighbours are listed, so longer bonds may be left out.", "The remaining notes are on the crystal's structure and ground state.", "A measured crystal that otherwise matches it is reported with a distortion to a lower symmetry, which the calculated one lacks.", "r²SCAN puts Cu's and Ag's filled d levels too high, so such a compound's gap is typically 0.6 to 1.1 eV too narrow, and can close."], "caution": "Some of these results are doubtful; see the notes after them.", "structure": {"cell": {"a": 8.156, "b": 3.98, "c": 6.577}, "sites": [["Ag", "4c", 0.0127, 0.25, 0.1787], ["Cu", "4c", 0.24, 0.25, 0.8015], ["S", "4c", 0.2268, 0.25, 0.4519]], "relaxed_in": "r²SCAN", "starting_structure": "a measured one from the Crystallography Open Database"}, "values": {"host_band_gap_eV": 1.22, "stable_charges": [0, -1], "transition_levels": [{"charges": "0/-1", "above_valence_band_eV": null, "below_conduction_band_eV": null}]}, "ground_state": {"method": "r²SCAN", "program": "our DFT code", "energy_above_hull_meV_per_atom": 17, "magnetic_order": "none"}, "notes_on_the_results": {"notes": ["VASP then ran HSE06 on three of the defect's structures and on the perfect cell, with the atoms held. Those are the states that were stable in r²SCAN or might become so, and the hybrid hasn't tested any other charge. The valence-band top is the perfect cell's highest level, moved by r²SCAN's step from its k-point to the true top, and the gap of 1.2 eV is HSE06's by our DFT code.", "A carrier is widely spread in the hybrid. In so small a cell its exchange with itself and the size correction then make its level too deep, so that isn't settled. In our tests such acceptors came out 0.15 to 0.35 eV deeper than measured.", "As the Fermi level rises through the gap, the defect's charge goes from 0 to −1. (0/−1) isn't settled, and came out 0.28 eV above the valence-band top and 0.95 eV below the conduction-band bottom. No positive state was found to be stable in the gap (though the crossing (+1/0) lies only 0.09 eV inside the valence band).", "Counting from the valence-band top, the study from r²SCAN's energies, in the same gap, has (0/−1) shallow, about 0.033 eV from the valence-band top by a hydrogen-like model.", "At a charge of −1, it has 3 Cu at 2.24 Å and 4 Ag at 2.45 to 2.85 Å, where S had 3 Cu at 2.24 to 2.30 Å and 2 Ag at 2.50 Å. At a charge of 0, with one unpaired electron and 59% of the atoms' spin on five Cu, one P and two S, it has 3 Cu at 2.24 to 2.27 Å and 4 Ag at 2.45 to 2.78 Å, where S had 3 Cu at 2.24 to 2.30 Å and 2 Ag at 2.50 Å.", "At a charge of 0 a carrier has a wide orbital, which in so small a cell gains up to 0.15 eV too much by exchange with itself, so it may be bound that much less.", "The remaining notes are on the crystal's structure and ground state.", "The crystal's relaxation began in space group Pmc2_1 with 12 atoms in the primitive cell, and ended within 0.03 Å of the higher symmetry of space group Pnma."], "on_the_method": {"known_error": "Only two deep acceptors' levels were checked, which were 0.06 and 0.13 eV deeper than measured."}}, "run_times": {"this_property": ["Our DFT code, r²SCAN single point (12 atoms, 54 k-points): 10 s on 4 vCPUs (AMD EPYC).", "Our DFT code, HSE06 single point with band energies (12 atoms, 72 k-points, bands at 2 k-points): 2.3 min on 16 vCPUs (AMD EPYC).", "Our DFT code, r²SCAN single point with band energies (12 atoms, 108 k-points, bands at 4 k-points): 13 s on 4 vCPUs (AMD EPYC).", "Our DFT code, r²SCAN DFPT Γ-point phonons, permittivity and Born charges with their ground state (12 atoms, 200 k-points, further k-points of its own for the field's response): 2.1 min on 16 vCPUs (AMD EPYC).", "pydefect, finite-size charge corrections, 10 runs: 2 to 4 s each on 4 vCPUs (AMD EPYC), summing to 33 s.", "Its runs, timed or not, include those on the perfect crystal, and the semilocal search for the defect's structures."]}}